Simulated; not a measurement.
{"formula": "HfTa3V8", "space_group": "P3m1", "property": "orbital make-up of the electronic states", "method": {"name": "r²SCAN, with Löwdin's projections of the states", "program": "our DFT code", "known_error": "In our tests on 61 crystals, our DFT code and VASP agreed within 0.05 eV on a centre and 1 point on a share nine times in ten, but another choice of orbitals often changes a share by 10 to 60% of itself, and typically moves a centre by 0.1 eV, or by 0.3 for an early metal's d and 0.7 for a metal's p."}, "notes": ["Our DFT code projects the states on free atoms' orbitals, made orthogonal by Löwdin's method, and our own script averages over energy, so counts and shares are approximate.", "A shell's centre is the mean energy of the middle 80% of its filled states, over all its element's atoms, and its marks are the means around their 10% and 90% points. Its count includes its share of the bonds, so a formally empty shell has one too.", "Energies are from the Fermi level, and states are counted down to −17 eV. A shell may have gaps between its marks, so its centre is a mean and needn't be a level. Weight in a distant band can pull a mark far out, and the centre too.", "Densities of states are of both spins, and are converged to about 5%, except beside narrow peaks and in dips. Those at the Fermi level are averaged over about 0.1 eV, so beside a steep edge they take in its tail.", "The rest of the states lies in shells that aren't named, such as most elements' outer s, or in no orbital, as between the atoms. Most metals' empty p shells aren't projected on, so their neighbours' counts and shares take in part of that weight.", "These states are calculated without spin–orbit coupling, which would split Hf 5d and Ta 5d."], "structure": {"cell": {"a": 5.087, "c": 8.129}, "sites": [["Hf", "1a", 0, 0, 0], ["Ta", "1a", 0, 0, 0.3787], ["Ta", "1b", "1/3", "2/3", 0.4998], ["Ta", "1b", "1/3", "2/3", 0.8712], ["V", "1c", "2/3", "1/3", 0.4378], ["V", "1c", "2/3", "1/3", 0.9368], ["V", "3d", 0.4964, 0.5036, 0.1907], ["V", "3d", 0.8363, 0.1637, 0.6833]], "relaxed_in": "r²SCAN", "starting_structure": "a calculated one from the Open Quantum Materials Database"}, "values": {"filled_shells": {"Hf 5d": {"electrons_per_atom": 3.2, "centre_eV": -1.31, "lower_mark_eV": -3.3, "upper_mark_eV": -0.2}, "Ta 5d": {"electrons_per_atom": 4.0, "centre_eV": -1.45, "lower_mark_eV": -3.2, "upper_mark_eV": -0.4}, "V 3d": {"electrons_per_atom": 4.0, "centre_eV": -1.19, "lower_mark_eV": -3.0, "upper_mark_eV": -0.3}}, "states_at_the_fermi_level_per_eV_per_atom": 1.19, "mean_states_per_eV_per_atom_in_ranges_from_the_fermi_level": {"−1.5 to 0 eV": 1.92, "−0.3 to 0 eV": 1.59, "0 to 0.3 eV": 0.73, "0 to 1.5 eV": 0.69}, "shares_at_the_fermi_level_percent": {"V 3d": 60, "Ta 5d": 15, "Hf 5d": 7, "the rest": 18}, "states_at_the_fermi_level_per_eV_per_atom_of_its_element": {"Hf 5d": 0.97, "Ta 5d": 0.71, "V 3d": 1.08}}, "ground_state": {"method": "r²SCAN", "program": "our DFT code", "energy_above_hull_meV_per_atom": 16, "magnetic_order": "none"}, "notes_on_the_results": {"notes": ["Within 1.5 eV of the Fermi level the density of states, per eV and atom and averaged over about 0.1 eV, is highest (2.56) at −0.55 eV. It stays above half of that from −1.53 to −0.03 eV, which reaches beyond those 1.5 eV. Within 1.5 eV of the Fermi level it is lowest (0.44) at +0.55 eV."]}, "run_times": {"this_property": ["Our DFT code, r²SCAN single point with density of states (12 atoms, 320 k-points, 1,800-point k-mesh for the density of states): 54 s on 16 vCPUs (AMD EPYC)."]}}